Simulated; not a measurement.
{"formula": "BN", "space_group": "P6_3/mmc", "property": "point defect", "of": {"defect": "C on N's site"}, "method": {"name": "r²SCAN+rVV10 supercell at one k-point, searched from several starting structures in PBEsol, corrected for its size, and set against HSE06's band edges", "program": "VASP 6.6.1, with our DFT code for the band edges and the permittivity, and pydefect 0.10.1 for the correction", "known_error": "Twenty-four acceptors' levels were 0.26 eV from measured ones on average, and mostly too deep; formation energies were 0.5 eV off for Schottky and Frenkel pairs, nearly all in halides, and a like calculation of neutral oxygen vacancies was 0.8 eV off."}, "notes": ["Charges from +1 to −1 were calculated, in a supercell of 96 atoms whose images lie 10.0 Å apart. There, at one mean-value k-point, away from Γ, VASP relaxed seven defect structures with PBEsol, and then, with r²SCAN+rVV10, the best at each charge that the defect held. A relaxation stops, often at its first step in the second functional, once it is predicted to gain under 4 meV more in the first or 8 meV in the second, and that gain is counted. One that runs out of steps may have up to 50 meV left. The size correction (after Kumagai and Oba) uses a static permittivity of 3.0 to 6.3 by axis.", "The remaining notes are on the crystal's structure and ground state.", "A crystal with this formula and space group has been made, but this one began from another, predicted structure, and needn't have the same arrangement of atoms.", "The gap in r²SCAN+rVV10 is typically 20 to 30% too narrow, by our tests."], "caution": "Some of these results are doubtful; see the notes after them.", "structure": {"cell": {"a": 2.5, "c": 6.587}, "sites": [["B", "2b", 0, 0, 0.25], ["N", "2c", "1/3", "2/3", 0.25]], "relaxed_in": "r²SCAN+rVV10", "starting_structure": "a calculated one from the Alexandria database"}, "values": {"host_band_gap_eV": 4.87, "stable_charges": [0, -1], "further_charges_may_be_stable": true, "transition_levels": [{"charges": "0/-1", "above_valence_band_eV": 2.46, "below_conduction_band_eV": 2.41}], "formation_energy_with_fermi_level_at_valence_band_top_eV": {"0": 1.81, "-1": 4.27}, "formation_energy_with_fermi_level_in_mid_gap_eV": 1.81, "growth_for_these_energies": {"favours_the_defect": "most", "chemical_potentials_from_elements_at_0_K_eV": {"C": 0.0, "N": -2.65}, "in_equilibrium_with": ["elemental C", "solid B₄C from the Materials Project"]}, "unpaired_electrons": {"0": 1, "-1": 0}, "capture_of_a_carrier": {"charge_before": -1, "captures": "hole", "zero_phonon_line_eV": 2.46, "relaxation_energy_eV": 0.32, "mean_phonon_energy_meV": 165, "huang_rhys_factor": 2.0, "classical_barrier_to_nonradiative_capture_eV": 3.53, "emission_peak_if_radiative_eV": 2.14, "emission_width_at_300_K_eV": 0.54}}, "ground_state": {"method": "r²SCAN+rVV10", "program": "our DFT code", "energy_above_hull_meV_per_atom": 0, "magnetic_order": "none"}, "notes_on_the_results": {"notes": ["The perfect crystal gains by a distortion that a defect or a carrier set off in another calculation, so it is probably unstable at 0 K, and these numbers are for the undistorted form.", "Aligned by the mean electrostatic potential, HSE06's valence-band top lies 0.53 eV below r²SCAN+rVV10's, and its conduction-band bottom 0.19 eV above r²SCAN+rVV10's, whose gap is 4.16 eV with the supercell's settings. Unless it is said below, a deep level stays put while those edges move, so its depth changes by that edge's shift.", "At a charge of −1, it has 3 B at 1.46 Å, where N had 3 B at 1.44 Å. At a charge of 0, with one unpaired electron and 60% of the atoms' spin on one C, it has 3 B at 1.50 Å, where N had 3 B at 1.44 Å. At a charge of +1, it has 3 B at 1.52 Å, where N had 3 B at 1.44 Å.", "At a charge of −1 the defect can capture a hole from the valence-band top, which frees 2.46 eV. The atoms then move, by 0.3 amu^½ Å in mass-weighted distance, and give 0.32 eV to phonons, so the emission peaks at 2.14 eV. Of that relaxation, 0.12 eV is the correction for the cell's size, mostly for the ions' polarisation beyond it. The motion and its forces are only those within the cell. By the forces that set off that motion, the phonons' mean energy is 165 meV, and so the Huang–Rhys factor is 2.0. That makes the band 0.54 eV wide at half its height in the cold, and 0.54 eV at 300 K. The two states' parabolas cross 3.5 eV up, which is the classical barrier to capture without light. Any error in HSE06's gap passes into these energies. Stiff modes rule the phonons' mean energy, so the Huang–Rhys factor is a lower bound. In our tests in GaN, this method's emission peaks were 0.15 to 0.9 eV too low.", "The energy at a charge of +1 turns on whether one of its orbitals shifts with a band edge from r²SCAN to HSE06, so neither that nor its levels are settled. Whether a charge more positive than 0 is stable isn't known, since that turns on an energy that this method can't give.", "These numbers aren't settled, and are only for information. With the Fermi level at the valence-band top, the formation energy came out at 1.58 eV at a charge of +1. Counted from the valence-band top, the runs put the level (+1/0) at 0.23 eV.", "N₂ is taken as no richer than at 1000 K and 1 bar, and all else is at 0 K. With the Fermi level less than 0.60 eV below the conduction-band bottom its energy is below zero, so it would form until it had pushed the Fermi level back.", "Only the nearest neighbours are listed, so longer bonds may be left out. HSE06 often makes so wide a gap too narrow, by a few tenths of an eV or, in the widest, by over 2 eV, so levels may lie further from one edge or both than is given, and one just inside the true gap may be missed. The edges' error also passes into the formation energies of charged states, and of those with a shallow or localised carrier."]}, "run_times": {"this_property": ["Our DFT code, r²SCAN single point, 2 runs (4 atoms): 3 s (324 k-points) and 4 s (1,350 k-points) on 4 vCPUs (AMD EPYC).", "Our DFT code, r²SCAN single point with band energies, 4 runs (4 atoms, 324 k-points): from 3 s (bands at 15 k-points) to 5 s (bands at 158 k-points) on 4 vCPUs (AMD EPYC), summing to 15 s.", "Our DFT code, HSE06 single point with band energies (4 atoms, 192 k-points, bands at 5 k-points): 9 s on 16 vCPUs (AMD EPYC).", "Our DFT code, r²SCAN single point with band energies (4 atoms, 720 k-points, bands at 4 k-points): 4 s on 4 vCPUs (AMD EPYC).", "Our DFT code, r²SCAN DFPT Γ-point phonons, permittivity and Born charges with their ground state (4 atoms, 324 k-points, further k-points of its own for the field's response): 11 s on 4 vCPUs (AMD EPYC).", "pydefect, finite-size charge corrections, 8 runs: 3 to 4 s each on 4 vCPUs (AMD EPYC), summing to 30 s.", "Its runs, timed or not, include those on the perfect crystal, and any on an element, but not those behind its hull of competing phases."]}}